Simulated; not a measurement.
{"step": "AlH(N(CH3)2)* → Al(N(CH3)2)* + H*", "face": "Mo(110)", "about": "Part of a network of reactions for the thermal atomic layer deposition of Mo on itself. The slab was cut from the crystal at rev-vdW-DF2's lattice (a = 3.149 Å), and is 6.7 Å thick, with its lowest 50% of atoms held. In rev-vdW-DF2's tests of this slab with Cl, CO and an adatom, a finer k-mesh than the energies' moved an energy of adsorption by up to 0.03 eV (1.5%), a wider cell (where the site was the same) by 0.02 eV (0.8%), and more held layers by 0.02 eV (0.9%), where the percentages are of those energies' mean size. ", "method": "Plane-wave PAW DFT in our DFT code. rev-vdW-DF2 made the structures and vibrations, from starts that learned potentials proposed, and r²SCAN+rVV10, optB88-vdW and RPBE are single points on those structures. optB88-vdW is close kin to rev-vdW-DF2, so their agreement shows little, and RPBE has no dispersion, so it binds large fragments too weakly. A star marks what is adsorbed. Each fragment is alone in its cell on a clean face, where a film that grows is crowded and rough. Energies are electronic, with no zero-point energy unless they say so. The slab is Mo64, with its lowest 32 atoms held, in a cell of 1.12 nm² by 25 Å, with a dipole correction. Its k-mesh is 2×2 shifted for structures and 3×3 for energies, which are extrapolated from a Gaussian smearing of 0.2 eV. Each energy had a search for lower electronic states. rev-vdW-DF2's also tested for a magnet, and the other methods have spin only where it found one. Wavenumbers are with the slab held still, so by the reduced mass the stretch of a bond to one of its atoms is too low, by up to about half where that atom is much the lighter. Reactants and products are each at their lowest found, and apart, from runs that aren't among those timed here. Atoms count as bonded within 1.22 times the sum of their covalent radii plus 0.1 Å, and hollows of different stacking aren't told apart.", "search": "The learned potential PET-MAD began 18 scans and 40 guesses with the bonds half made, and refined the lowest, which it also tried at 24 other places. Another learned potential climbed from 32 copies of the lowest tops. DFT tried 3 of the lowest paths, and a lower one may exist. Moves between sites and conformers are taken to be faster than the step. One calculator jumped between all these structures, which is the likely cause of any warning on its trajectory's energy.", "known_errors": ["Against 15 barriers of small molecules on Ru, Rh, Ir and NiAl, derived from measurements (three are those of functionals that match molecular beams, one of them RPBE), the mean absolute error was 0.41 eV (46% of the mean size) in rev-vdW-DF2, 0.50 (55%) in r²SCAN+rVV10, 0.35 (39%) in optB88-vdW and 0.16 (18%) in RPBE. On average rev-vdW-DF2 put the 7 from the gas 0.56 eV (77%) too low, the 5 splittings on the surface 0.29 eV (31%) too low and the 3 recombinations 0.28 eV (22%) too high. In rev-vdW-DF2, 29 differences between them of over 0.2 eV (0.87 on average) were 58% off, and 86% had the right sign. So rev-vdW-DF2 missed our pass mark (0.2 eV and 25%, with differences under 50% off and 85% right in sign). RPBE met it. Trends between faces are barely tested. No measured case had a halogen, a precursor or a large ligand, or was on Mo or a silicide.", "In all 26 whole reactions that were checked against tabulated enthalpies (of metal halides, carbonyls and RuO₄), all four methods put the way from the gaseous precursor to the film too far uphill, by a mean 1.6 to 1.9 eV a molecule (47% to 57% of the mean size). Their spread doesn't show this error, and how it's shared among the steps is unknown.", "A random 162 steps were searched again on PET-MAD alone, about three times as hard and from another seed. In rev-vdW-DF2 its top was over 0.1 eV lower (about 14% of a typical barrier) in 24, and that much higher in 11. Only 10 of the lower ones were converged saddles that lead to the products, and those were at most 0.5 eV lower.", "As a test of the program alone, VASP made r²SCAN+rVV10 single points on the same structures for 1099 steps of smaller fragments without spin. Its barriers differed from our DFT code's by a mean 0.004 eV (0.6% of their mean size), and by at most 0.03."], "outcome": "The top is a saddle that was converged on DFT's forces, with a negative curvature along its mode. DFT relaxations from its two sides gave the structures before and after it. Those could stop at 0.05 eV/Å, so either may be a shelf and no true minimum.", "top_above_the_reactants_eV": {"rev-vdW-DF2": 0.01, "r²SCAN+rVV10": 0.02, "optB88-vdW": 0.02, "RPBE": 0.0, "range": "0.02 eV, of values near zero (0.01 eV without RPBE)"}, "reaction_energy_eV": {"rev-vdW-DF2": -0.24, "r²SCAN+rVV10": -0.27, "optB88-vdW": -0.23, "RPBE": -0.25, "range": "0.04 eV, 16% of their mean size (0.04 eV without RPBE)", "signs": "agree"}, "rates": {"about": "By transition-state theory, at kT/h over the highest in free energy of the top and the two sides, with no tunnelling, diffusion or count of equivalent paths. Where two fragments meet, a constant is per site, and is to be multiplied by both coverages. The adsorbate's atoms vibrate harmonically on a rigid slab, with imaginary modes and those under 50 cm⁻¹ raised to that, which understates the entropy of what is loosely bound.", "°C": [200, 300, 400], "forward": {"rev-vdW-DF2_zero_point_change_to_the_top_eV": -0.02, "rev-vdW-DF2_prefactor_over_the_top_at_300_°C_per_s": "6.7e+12", "log10_rate_constant_per_s": {"rev-vdW-DF2": [12.9, 12.9, 12.9], "r²SCAN+rVV10": [12.8, 12.9, 12.9], "optB88-vdW": [12.8, 12.9, 12.9], "RPBE": [13.0, 13.0, 13.0], "range": [0.2, 0.1, 0.1], "range_without_RPBE": [0.1, 0.0, 0.0]}}, "backward": {"rev-vdW-DF2_zero_point_change_to_the_top_eV": -0.03, "rev-vdW-DF2_prefactor_over_the_top_at_300_°C_per_s": "4.8e+12", "log10_rate_constant_per_s": {"rev-vdW-DF2": [10.3, 10.7, 11.0], "r²SCAN+rVV10": [9.9, 10.4, 10.8], "optB88-vdW": [10.3, 10.8, 11.1], "RPBE": [10.2, 10.7, 11.0], "range": [0.4, 0.4, 0.3], "range_without_RPBE": [0.4, 0.4, 0.3]}}}, "in_rev-vdW-DF2": {"apart": {"AlH(N(CH3)2)*": "Al to 3 Mo; N to 1 Mo; H to 2 Mo", "Al(N(CH3)2)*": "Al to 4 Mo; N to 1 Mo", "H*": "H to 3 Mo"}, "along_the_path": {"before": {"eV_against_the_top_on_the_structures_mesh": 0.0, "parting_Al1–H11_Å": 2.02, "bonded": "Al to 3 Mo; N to 1 Mo; H to 2 Mo"}, "top": {"eV_against_the_top_on_the_structures_mesh": 0.0, "parting_Al1–H11_Å": 2.23, "bonded": "Al to 3 Mo; N to 1 Mo; H to 2 Mo"}, "after": {"eV_against_the_top_on_the_structures_mesh": -0.08, "parting_Al1–H11_Å": 2.81, "bonded": "Al to 3 Mo; N to 1 Mo; H to 3 Mo"}}, "at_the_top": {"bonds_to_the_slab_Å": {"Al1–Mo(s)": [2.57, 2.68, 2.73], "N6–Mo(s)": [2.4], "H11–Mo(s)": [1.88, 2.06]}, "own_bonds_Å": {"Al1–N6": 1.89, "C2–N6": 1.48, "N6–C7": 1.47}, "bader_charge_e": -0.19, "bader_charges_e": {"Al1": 1.05, "C2": 0.29, "N6": -1.35, "C7": 0.3}, "work_function_eV": {"clean": 4.84, "with_it": 4.08}, "d_band_centre_of_the_bonded_atoms_when_clean_eV": -0.21, "largest_move_of_a_slab_atom_Å": 0.11, "wavenumbers_cm-1": "318i 72 100 111 152 173 243 254 269 278 330 408 555 753 907 1011 1063 1099 1115 1201 1341 1376 1396 1401 1424 1428 1440 2846 2878 2910 2934 2954 2967", "structure_Å": "Al1 0.00 0.00 2.08; C2 1.44 2.24 3.17; H3 1.33 2.10 4.26; H4 0.55 2.77 2.80; H5 2.32 2.88 2.98; N6 1.59 0.94 2.49; C7 2.75 0.24 3.07; H8 2.65 0.17 4.17; H9 3.69 0.78 2.85; H10 2.84 -0.78 2.67; H11 0.91 -1.92 1.38; Mo(s) -0.35 -1.54 0.04; Mo(s) -1.32 1.09 0.01; Mo(s) 1.51 1.11 0.09; Mo(s) 2.40 -1.56 0.02"}}, "run_times": ["a search for a fragment's poses with the learned potential PET-MAD (75 atoms): 405 s on 16 vCPUs (AMD EPYC).", "a search for a step's saddles with the learned potential PET-MAD (75 atoms): 475 s on 16 vCPUs (Intel Xeon).", "rev-vdW-DF2 search for a saddle and its ends in our DFT code, with the learned potential PET-MAD choosing the steps, 2 runs (75 atoms): 250 to 1,159 s each on 16 vCPUs (AMD EPYC, Intel Xeon).", "rev-vdW-DF2 relaxation of a slab in our DFT code (64 atoms): 29 s on 16 vCPUs (AMD EPYC).", "rev-vdW-DF2 single point on a slab in our DFT code, with a search for lower electronic states, 3 runs (64 to 75 atoms): 20 to 378 s each on 16 vCPUs (AMD EPYC).", "r²SCAN+rVV10 single point on a slab in our DFT code, with a search for lower electronic states, 2 runs (64 to 75 atoms): 166 to 257 s each on 16 vCPUs (AMD EPYC).", "optB88-vdW single point on a slab in our DFT code, with a search for lower electronic states, 2 runs (64 to 75 atoms): 41 to 53 s each on 16 vCPUs (AMD EPYC).", "RPBE single point on a slab in our DFT code, with a search for lower electronic states, 2 runs (64 to 75 atoms): 45 to 52 s each on 16 vCPUs (AMD EPYC).", "searches for saddles and their ends with a learned potential, and not DFT (75 atoms): 6 s on one shared H100.", "rev-vdW-DF2 force constants of an adsorbate by finite differences in our DFT code, 2 runs (75 atoms): 414 to 2,177 s each on 16 vCPUs (AMD EPYC, Intel Xeon)."]}